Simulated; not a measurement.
{"formula": "ZrTi2O6", "space_group": "P1", "property": "electric field gradients and quadrupole couplings", "method": {"name": "r²SCAN", "program": "dft", "known_error": "In our tests on 74 crystals, 83 quadrupole couplings of various elements lay typically 10% from the measured ones, and within 25% four times in five, though small ones can be far off."}, "notes": ["The gradients are for atoms at rest. Vzz is the tensor's principal value of largest size. A coupling is the size of eQVzz/h, for the isotope's tabulated quadrupole moment Q (Stone, IAEA, INDC(NDS)-0833, 2021). A site's number counts its element's sites in the structure's order.", "The remaining notes are on the crystal's structure and ground state.", "In a wide-gap oxide of Ti, V, Nb, Ta, Mo or W, the gap in r²SCAN is typically 0 to 15% below the measured edge of absorption, by our tests."], "caution": "Some of these results are doubtful; see the notes after them.", "values": {"sites": {"Zr1": {"Vzz_1e21_V_per_m2": 9.95, "asymmetry": 0.87, "isotope": "91Zr", "quadrupole_coupling_size_MHz": 42.3, "highest_NQR_line_MHz": 11.4}, "Zr2": {"Vzz_1e21_V_per_m2": 7.17, "asymmetry": 0.08, "isotope": "91Zr", "quadrupole_coupling_size_MHz": 30.5, "highest_NQR_line_MHz": 9.15}, "Zr3": {"Vzz_1e21_V_per_m2": 8.67, "asymmetry": 0.39, "isotope": "91Zr", "quadrupole_coupling_size_MHz": 36.9, "highest_NQR_line_MHz": 10.8}, "Zr4": {"Vzz_1e21_V_per_m2": 10.6, "asymmetry": 0.78, "isotope": "91Zr", "quadrupole_coupling_size_MHz": 44.9, "highest_NQR_line_MHz": 12.3}, "Ti1": {"Vzz_1e21_V_per_m2": 4.76, "asymmetry": 0.2, "Vzz_axis": "at 45° to its shortest bond (to O)", "isotope": "49Ti", "quadrupole_coupling_size_MHz": 28.4, "highest_NQR_line_MHz": 6.07}, "Ti2": {"Vzz_1e21_V_per_m2": -4.7, "asymmetry": 0.33, "Vzz_axis": "at 39° to its shortest bond (to O)", "isotope": "49Ti", "quadrupole_coupling_size_MHz": 28.1, "highest_NQR_line_MHz": 5.95}, "Ti3": {"Vzz_1e21_V_per_m2": -3.26, "asymmetry": 0.15, "Vzz_axis": "at 54° to its shortest bond (to O)", "isotope": "49Ti", "quadrupole_coupling_size_MHz": 19.4, "highest_NQR_line_MHz": 4.16}, "Ti4": {"Vzz_1e21_V_per_m2": -2.71, "asymmetry": 0.13, "Vzz_axis": "at 53° to its shortest bond (to O)", "isotope": "49Ti", "quadrupole_coupling_size_MHz": 16.2, "highest_NQR_line_MHz": 3.47}, "Ti5": {"Vzz_1e21_V_per_m2": -4.1, "asymmetry": 0.78, "Vzz_axis": "at 80° to its shortest bond (to O)", "isotope": "49Ti", "quadrupole_coupling_size_MHz": 24.5, "highest_NQR_line_MHz": 4.91}, "Ti6": {"Vzz_1e21_V_per_m2": -4.24, "asymmetry": 0.39, "Vzz_axis": "at 44° to its shortest bond (to O)", "isotope": "49Ti", "quadrupole_coupling_size_MHz": 25.3, "highest_NQR_line_MHz": 5.34}, "Ti7": {"Vzz_1e21_V_per_m2": 4.06, "asymmetry": 0.54, "Vzz_axis": "along b", "isotope": "49Ti", "quadrupole_coupling_size_MHz": 24.2, "highest_NQR_line_MHz": 5.04}, "Ti8": {"Vzz_1e21_V_per_m2": 4.1, "asymmetry": 0.42, "Vzz_axis": "at 37° to its shortest bond (to O)", "isotope": "49Ti", "quadrupole_coupling_size_MHz": 24.5, "highest_NQR_line_MHz": 5.15}, "O1": {"Vzz_1e21_V_per_m2": -3.12, "asymmetry": 0.3, "isotope": "17O", "quadrupole_coupling_size_MHz": 1.93, "highest_NQR_line_MHz": 0.569}, "O2": {"Vzz_1e21_V_per_m2": 2.87, "asymmetry": 0.7, "isotope": "17O", "quadrupole_coupling_size_MHz": 1.78, "highest_NQR_line_MHz": 0.494}, "O3": {"Vzz_1e21_V_per_m2": -2.97, "asymmetry": 0.33, "isotope": "17O", "quadrupole_coupling_size_MHz": 1.84, "highest_NQR_line_MHz": 0.541}, "O4": {"Vzz_1e21_V_per_m2": -2.51, "asymmetry": 0.75, "isotope": "17O", "quadrupole_coupling_size_MHz": 1.55, "highest_NQR_line_MHz": 0.428}, "O5": {"Vzz_1e21_V_per_m2": 2.96, "asymmetry": 0.75, "isotope": "17O", "quadrupole_coupling_size_MHz": 1.83, "highest_NQR_line_MHz": 0.505}, "O6": {"Vzz_1e21_V_per_m2": 2.21, "asymmetry": 0.9, "isotope": "17O", "quadrupole_coupling_size_MHz": 1.37, "highest_NQR_line_MHz": 0.368}, "O7": {"Vzz_1e21_V_per_m2": 1.8, "asymmetry": 0.96, "isotope": "17O", "quadrupole_coupling_size_MHz": 1.11, "highest_NQR_line_MHz": 0.296}, "O8": {"Vzz_1e21_V_per_m2": -2.39, "asymmetry": 0.79, "isotope": "17O", "quadrupole_coupling_size_MHz": 1.48, "highest_NQR_line_MHz": 0.405}, "O9": {"Vzz_1e21_V_per_m2": -2.58, "asymmetry": 0.96, "isotope": "17O", "quadrupole_coupling_size_MHz": 1.6, "highest_NQR_line_MHz": 0.425}, "O10": {"Vzz_1e21_V_per_m2": -1.91, "asymmetry": 0.72, "isotope": "17O", "quadrupole_coupling_size_MHz": 1.18, "highest_NQR_line_MHz": 0.328}, "O11": {"Vzz_1e21_V_per_m2": -2.53, "asymmetry": 0.95, "isotope": "17O", "quadrupole_coupling_size_MHz": 1.57, "highest_NQR_line_MHz": 0.418}, "O12": {"Vzz_1e21_V_per_m2": -2.17, "asymmetry": 0.31, "isotope": "17O", "quadrupole_coupling_size_MHz": 1.34, "highest_NQR_line_MHz": 0.395}, "O13": {"Vzz_1e21_V_per_m2": -2.63, "asymmetry": 0.2, "isotope": "17O", "quadrupole_coupling_size_MHz": 1.63, "highest_NQR_line_MHz": 0.485}, "O14": {"Vzz_1e21_V_per_m2": -2.74, "asymmetry": 0.21, "isotope": "17O", "quadrupole_coupling_size_MHz": 1.7, "highest_NQR_line_MHz": 0.504}, "O15": {"Vzz_1e21_V_per_m2": -1.87, "asymmetry": 0.71, "isotope": "17O", "quadrupole_coupling_size_MHz": 1.16, "highest_NQR_line_MHz": 0.322}, "O16": {"Vzz_1e21_V_per_m2": 3.29, "asymmetry": 0.48, "isotope": "17O", "quadrupole_coupling_size_MHz": 2.04, "highest_NQR_line_MHz": 0.587}, "O17": {"Vzz_1e21_V_per_m2": -2.28, "asymmetry": 0.88, "isotope": "17O", "quadrupole_coupling_size_MHz": 1.41, "highest_NQR_line_MHz": 0.381}, "O18": {"Vzz_1e21_V_per_m2": 1.9, "asymmetry": 0.63, "isotope": "17O", "quadrupole_coupling_size_MHz": 1.18, "highest_NQR_line_MHz": 0.331}, "O19": {"Vzz_1e21_V_per_m2": -2.34, "asymmetry": 0.4, "isotope": "17O", "quadrupole_coupling_size_MHz": 1.45, "highest_NQR_line_MHz": 0.421}, "O20": {"Vzz_1e21_V_per_m2": -2.4, "asymmetry": 0.69, "isotope": "17O", "quadrupole_coupling_size_MHz": 1.49, "highest_NQR_line_MHz": 0.414}, "O21": {"Vzz_1e21_V_per_m2": -2.71, "asymmetry": 0.5, "isotope": "17O", "quadrupole_coupling_size_MHz": 1.68, "highest_NQR_line_MHz": 0.482}, "O22": {"Vzz_1e21_V_per_m2": -2.87, "asymmetry": 0.96, "isotope": "17O", "quadrupole_coupling_size_MHz": 1.78, "highest_NQR_line_MHz": 0.473}, "O23": {"Vzz_1e21_V_per_m2": -2.9, "asymmetry": 0.81, "isotope": "17O", "quadrupole_coupling_size_MHz": 1.8, "highest_NQR_line_MHz": 0.49}, "O24": {"Vzz_1e21_V_per_m2": -2.4, "asymmetry": 0.98, "isotope": "17O", "quadrupole_coupling_size_MHz": 1.49, "highest_NQR_line_MHz": 0.395}}}, "structure": {"cell": {"a": 4.721, "b": 5.544, "c": 15.002, "alpha": 89.94, "beta": 88.8, "gamma": 89.93}, "sites": [["Zr", "1a", 0, 0, 0], ["Zr", "1a", 0.0108, 0.9789, 0.3289], ["Zr", "1a", 0.4954, 0.1112, 0.5041], ["Zr", "1a", 0.9803, 0.595, 0.8342], ["Ti", "1a", 0.4764, 0.489, 0.664], ["Ti", "1a", 0.5022, 0.4764, 0.3324], ["Ti", "1a", 0.4988, 0.4731, 1.0024], ["Ti", "1a", 0.4814, 0.123, 0.8305], ["Ti", "1a", 0.5136, 0.1151, 0.1677], ["Ti", "1a", 0.9873, 0.6203, 0.5009], ["Ti", "1a", 1.0081, 0.6047, 0.1646], ["Ti", "1a", 0.9811, 0.9838, 0.6707], ["O", "1a", 0.186, 0.9127, 0.5623], ["O", "1a", 0.2023, 0.6887, 0.7183], ["O", "1a", 0.2315, 0.6754, 0.0566], ["O", "1a", 0.2268, 0.9047, 0.8852], ["O", "1a", 0.2505, 0.9011, 0.2165], ["O", "1a", 0.2469, 0.6807, 0.3939], ["O", "1a", 0.226, 0.1918, 0.7287], ["O", "1a", 0.2728, 0.4139, 0.2248], ["O", "1a", 0.2549, 0.421, 0.5584], ["O", "1a", 0.2598, 0.3918, 0.9027], ["O", "1a", 0.29, 0.1973, 0.3887], ["O", "1a", 0.309, 0.1849, 0.0624], ["O", "1a", 0.6663, 0.4175, 0.7723], ["O", "1a", 0.7154, 0.1908, 0.2729], ["O", "1a", 0.7207, 0.2028, 0.9309], ["O", "1a", 0.713, 0.1907, 0.6181], ["O", "1a", 0.7413, 0.4151, 0.4414], ["O", "1a", 0.7562, 0.4023, 0.1044], ["O", "1a", 0.7387, 0.686, 0.6071], ["O", "1a", 0.7535, 0.6922, 0.949], ["O", "1a", 0.7458, 0.9162, 0.7766], ["O", "1a", 0.7807, 0.9062, 0.117], ["O", "1a", 0.7817, 0.6683, 0.2739], ["O", "1a", 0.7845, 0.8968, 0.443]], "relaxed_in": "r²SCAN", "starting_structure": "a calculated one from the Materials Project"}, "ground_state": {"method": "r²SCAN", "program": "dft", "energy_above_hull_meV_per_atom": 32, "magnetic_order": "none"}, "notes_on_the_results": {"notes": ["Where the asymmetry is near 1, Vzz's sign and axis say little."]}, "run_times": {"this_property": ["r²SCAN single point with electric field gradients (36 atoms, 100 k-points): 44 s on 16 vCPUs (AMD EPYC)."]}}